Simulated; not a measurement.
{"formula": "YIrF6", "space_group": "R-3", "property": "point defect", "of": {"defect": "Hf on Y's site"}, "method": {"name": "r²SCAN supercell at one k-point, searched from several starting structures in PBEsol, corrected for its size, and set against HSE06's band edges", "program": "VASP 6.6.1, with our DFT code for the band edges and the permittivity, and pydefect 0.10.1 for the correction"}, "notes": ["Charges from +1 to −3 were calculated, in a supercell of 48 atoms whose images lie 9.5 Å apart. There, at one mean-value k-point, away from Γ, VASP relaxed 18 defect structures with PBEsol, and then, with r²SCAN, the best at each charge that the defect held. A relaxation stops, often at its first step in the second functional, once it is predicted to gain under 4 meV more in the first or 8 meV in the second, and that gain is counted. One that runs out of steps may have up to 50 meV left. The size correction (after Kumagai and Oba) uses a static permittivity of 5.2 to 5.7 by axis.", "The band edges are HSE06's, by our DFT code, 4.5 eV apart. Aligned by the mean electrostatic potential, HSE06's valence-band top lies 1.02 eV below r²SCAN's, and its conduction-band bottom 0.69 eV above r²SCAN's, whose gap is 2.79 eV with the supercell's settings. These values leave out spin–orbit coupling, which narrows the ground state's gap by 0.36 eV. Unless it is said below, a deep level stays put while those edges move, so its depth changes by that edge's shift.", "Each charge's spin was chosen at a k-point that splits degenerate levels, and in PBEsol unless another came close there, so a higher one may be the true one. Only the nearest neighbours are listed, so longer bonds may be left out.", "The remaining notes are on the crystal's structure and ground state.", "In our tests on compounds of Rh, Ir, Pd, Pt or Au with oxygen or a halogen, the gap in r²SCAN was typically 30 to 50% narrower than HSE06's, which may itself be too wide.", "With spin–orbit coupling a gap in r²SCAN is usually too narrow, so it needn't be nearer the real one than the gap without."], "caution": "Some of these results are doubtful; see the notes after them.", "structure": {"cell": {"a": 5.279, "c": 14.838}, "sites": [["Y", "3a", 0, 0, 0], ["Ir", "3b", 0, 0, 0.5], ["F", "18f", 0.0193, 0.3719, 0.2474]], "relaxed_in": "r²SCAN", "starting_structure": "a calculated one from the Alexandria database"}, "values": {"stable_charges": null, "transition_levels": null, "formation_energy_with_fermi_level_at_valence_band_top_eV": null, "formation_energy_with_fermi_level_in_mid_gap_eV": null}, "ground_state": {"method": "r²SCAN", "program": "our DFT code", "energy_above_hull_meV_per_atom": 73, "magnetic_order": "none"}, "notes_on_the_results": {"notes": ["The defect's levels aren't settled, since at a charge of −1 a run didn't finish or didn't settle, and at a charge of −3 the whole cell rearranged.", "The study goes on without counting those runs of the defect, so none of the numbers below is settled. As the Fermi level rises through the gap, the defect's charge goes from +1 to 0, then −2. (+1/0) lies 1.89 eV above the valence-band top and 2.61 eV below the conduction-band bottom: its electron traps itself on a single Ir (one with 6 F neighbours). That comes from the closed shell's own orbital, counted from the band edge, which avoids the self-interaction that spreads such a carrier. This level moves with that edge, so HSE06's shift is no part of its depth. (0/−2) isn't settled: at a charge of −1, a state that holds its hole may be missing.", "At a charge of +1, it has 6 F at 2.00 Å, where Y had 6 F at 2.18 Å. At a charge of −2, with one unpaired electron and 88% of the atoms' spin on three Ir, it has 6 F at 1.92 to 2.08 Å, where Y had 6 F at 2.18 Å, and lies 0.3 Å off the site. At a charge of 0 the defect has the trapped electron. 76% of its orbital is on one Ir, with 10% on one F nearby. The Ir's 6 bonds to F, of 1.99 to 2.07 Å, lengthen by between 0.04 and 0.29 Å.", "Formation energy, not settled: 1.56 eV with the Fermi level in mid-gap (−0.33 eV at the valence-band top and −0.30 eV at the conduction-band bottom), under the conditions of growth that favour the defect most, with chemical potentials, counted from the elements at 0 K, of −12.15 eV for Hf and −11.77 eV for Y, in equilibrium with elemental Ir, solid YF₃ from the Materials Project, solid YIrF₇ (structure by analogy) and solid YHf₃F₁₅ (structure by analogy). Where the energy is below zero, the defect would form until it had moved the Fermi level. These energies put the crystal 73 meV per atom above its competing phases of other formulas, so it is taken as level with them, which narrows the chemical potentials' range or fixes them.", "At a charge of 0 the defect can capture a hole from the valence-band top, which frees 1.89 eV. Its luminescence isn't settled, since its levels aren't, so these numbers are only for information. The atoms then move, by 2.9 amu^½ Å in mass-weighted distance, and give 1.39 eV to phonons, so the emission peaks at 0.50 eV. Of that relaxation, 0.40 eV is the correction for the cell's size, mostly for the ions' polarisation beyond it. The motion and its forces are only those within the cell. By the forces that set off that motion, the phonons' mean energy is 51 meV, and so the Huang–Rhys factor is 27. That makes the band 0.63 eV wide at half its height in the cold, and 0.72 eV at 300 K. The two states' parabolas cross 0.05 eV up, which is the classical barrier to capture without light. Any error in HSE06's gap passes into these energies.", "At a charge of −1 and −3 at least one starting structure didn't settle, or rearranged the whole cell, and is left out. Where Hf has a partly filled d or f shell, its levels are less sure, since r²SCAN misplaces such a shell. The spin isn't settled, since with three unpaired electrons the charge of −2 lies only about 0.01 eV higher than with one. Not every starting structure settled in the search for a distortion that traps an electron at a charge of +1, so a lower state at a charge of 0 may have been missed. At a charge of −1 the extra electrons spread widely from each of the search's usual starting structures that settled in PBEsol, whose conduction band lies too low. So three distorted starting structures were relaxed again at a k-point where that band lies 0.19 eV higher. None gave a settled structure with those electrons localised in the gap. A DX centre isn't ruled out.", "These further numbers aren't settled. A state at a charge of −1 isn't counted, since this method can't put a further, loosely held electron on the same footing as the trapped first one. Another state at a charge of −3 isn't counted, since the whole cell rearranged. If they are counted, then by r²SCAN's own states, at +1, 0, −1, −2 and −3, without the trapped one, the metastable (−1/−2) lies 0.99 eV above the valence-band top, (0/−2) lies 1.46 eV below the conduction-band bottom and (−2/−3) lies 1.44 eV below the conduction-band bottom. A carrier in a wide orbital is counted from its band edge there, and moves with it from r²SCAN to HSE06. The energy of so spread an electron depends on the cell. At its one k-point, the perfect crystal's lowest empty level lies 0.00 eV above the conduction-band bottom. At a charge of 0 the search for a trapped electron found one that is bound by 2.64 eV, but its level reached the gap's other edge, where this method can't follow it. The distortion that traps the electron costs 1.25 eV, so that its light would peak at 0.61 eV."], "on_the_method": {"known_error": "Twenty donors' levels were 0.15 eV from measured ones on average, but the seven deeper than 0.1 eV were 0.4 off and the worst 1.4; formation energies were 0.5 eV off for Schottky and Frenkel pairs, nearly all in halides, and a like calculation of neutral oxygen vacancies was 0.8 eV off."}}, "run_times": {"this_property": ["Our DFT code, r²SCAN single point (8 atoms, 98 k-points): 5 s on 4 vCPUs (AMD EPYC).", "Our DFT code, HSE06 single point with band energies (8 atoms, 98 k-points, bands at 3 k-points): 31 s on 16 vCPUs (AMD EPYC).", "Our DFT code, r²SCAN single point with band energies (8 atoms, 196 k-points, bands at 4 k-points): 7 s on 4 vCPUs (AMD EPYC).", "Our DFT code, r²SCAN DFPT Γ-point phonons, permittivity and Born charges with their ground state (8 atoms, 5×5×5 k-mesh, further k-points of its own for the field's response): 17 s on 16 vCPUs (AMD EPYC).", "pydefect, finite-size charge corrections, 30 runs: 2 to 4 s each on 4 vCPUs, summing to 74 s.", "Its runs, timed or not, include those on the perfect crystal, and any on an element, but not those behind its hull of competing phases."]}}